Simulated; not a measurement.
{"material": "amorphous In₄₉Mg₂₈Sn₁₇Al₆ oxide", "family": "amorphous oxide semiconductors", "design": {"base": "In", "second": "Sn", "second_percent": 17, "third": "Al", "third_percent": 6, "fourth": "Mg", "fourth_percent": 28}, "nominal_atomic_percent": {"Al": 2.45, "In": 20.04, "Mg": 11.45, "O": 59.1, "Sn": 6.95}, "method": "One cell of this glass, which learned potentials quenched from the melt and DFT then relaxed. One cell's values scatter about the glass's. Springs kept the hot anions from pairing. So fast a quench leaves more disorder than a real glass has, and the composition may really crystallise or unmix. VASP then calculated the cells in r²SCAN+rVV10 at one k-point, without spin. A cell counts as relaxed if no force is over 0.15 eV/Å. A learned potential proposes how the ions follow a strain or a field, and directions in which it slides are pinned. That can leave one cell's modulus a fifth too high. The moduli are Voigt's averages, an upper bound. Neighbours are counted within 1.32 times the cation's usual distance to its three nearest anions, and their means are over the cations. The mean bond length averages each kind of bond's median. The formation energy is from the elements' crystals and molecules, whose runs had their own cutoff and k-meshes, with no correction. The electrons' responses are plain r²SCAN's. The spectrum is of independent electrons on a finer mesh, with the empty bands raised by HSE06's shift. Tauc's line is fitted where α is 30,000 to 200,000 per cm, and no gap is given where it ends well below the cells' lowest transitions. The index is at 633 nm, from ε∞ in a finite field, with that spectrum's dispersion.", "check_against_measurements": {"summary": "Against measurements on dense films and bulk glasses of oxides and oxynitrides, this method's mean error, and its root-mean-square error in a change, were: density 1% low and 5% (45 cases); Young's modulus 18% low and 21% (29 cases); index 1% high and 3% (34 cases); dielectric constant κ 3% low and 37% (76 cases); Tauc gap 13% low and 23% (31 cases, and 1 with no value). Over amorphous materials of all sorts, they were 1% high and 2% for 50 bond lengths, and 1% high and 13% for 53 coordination numbers. No formation energy or thermal conductivity was compared.", "properties": {"density": {"bar": "met", "least_change_taken_as_resolved": "12%"}, "Young's modulus": {"bar": "missed, with an error in a change of 21% (23% among films), against a bar of 11% and 64% for predicting no change", "least_change_taken_as_resolved": "26%"}, "refractive index": {"bar": "missed, with an error in a change of 4.1% among films, against a bar of 3.5% and 19% for predicting no change", "least_change_taken_as_resolved": "7%"}, "dielectric constant κ": {"bar": "missed, with an error in a change of 37% (45% among films), against a bar of 15% and 90% for predicting no change", "least_change_taken_as_resolved": "57%"}, "mean bond length": {"bar": "missed, with an error in a change of 2.7% among films, against a bar of 2% and 22% for predicting no change", "least_change_taken_as_resolved": "4%"}, "mean coordination number": {"bar": "missed, with an error in a change of 13% (15% among films), against a bar of 10% and 69% for predicting no change", "least_change_taken_as_resolved": "17%"}}}, "atoms_in_the_cell": {"Al": 2, "In": 20, "Mg": 12, "O": 59, "Sn": 7}, "density_g_per_cm3": 5.808, "youngs_modulus_gpa": 123.419, "mean_coordination": 5.488, "mean_bond_length_angstrom": 2.103, "formation_energy_ev_per_atom": -2.127, "static_dielectric_constant": 12.509, "refractive_index": 1.978, "tauc_gap_ev": 2.616, "bulk_modulus_gpa": 108.767, "shear_modulus_gpa": 47.075, "electronic_dielectric_constant": 3.736, "hse06_gap_between_levels_at_gamma_ev": 2.447, "failures": [], "structure_from_the_learned_potential": {"cubic_cell_side_angstrom": 10.827, "positions_angstrom": {"Al": [[5.87, 2.075, 2.414], [3.378, 2.124, 0.687]], "In": [[9.024, 3.574, 1.59], [2.231, 1.106, 6.237], [4.396, 5.002, 0.562], [5.833, 2.536, 5.761], [6.285, 0.056, 7.829], [4.696, 7.819, 2.995], [5.201, 7.696, 9.402], [10.254, 9.82, 4.765], [1.323, 5.296, 1.044], [3.875, 3.013, 8.159], [7.372, 6.358, 0.503], [3.835, 10.825, 2.917], [6.787, 3.45, 9.339], [3.067, 4.06, 3.478], [8.431, 4.749, 6.415], [9.982, 8.366, 0.167], [1.071, 3.931, 6.539], [9.53, 6.648, 3.037], [0.353, 9.702, 8.302], [1.608, 6.084, 8.785]], "Mg": [[3.148, 0.011, 9.205], [1.848, 7.638, 3.167], [0.968, 0.621, 1.006], [6.541, 10.586, 4.611], [9.547, 5.0, 9.329], [7.095, 9.254, 1.585], [0.7, 2.401, 9.548], [3.246, 9.195, 6.062], [0.983, 1.327, 3.688], [8.527, 7.959, 8.324], [9.377, 1.698, 6.748], [10.581, 3.958, 4.124]], "O": [[3.656, 9.058, 9.833], [6.691, 8.816, 8.159], [1.484, 5.546, 5.177], [10.175, 1.789, 0.331], [10.56, 4.899, 2.341], [0.022, 10.663, 2.74], [0.709, 7.412, 1.336], [0.101, 0.736, 5.597], [7.899, 5.274, 2.468], [8.357, 10.29, 3.924], [8.143, 4.318, 10.737], [4.507, 0.914, 8.243], [7.124, 3.986, 4.945], [0.163, 7.961, 4.16], [9.996, 3.346, 5.899], [8.954, 6.815, 9.899], [1.733, 2.485, 7.848], [5.677, 9.647, 2.931], [9.275, 9.527, 9.312], [10.035, 8.656, 6.716], [2.841, 4.926, 7.548], [9.997, 2.371, 3.086], [7.373, 1.026, 6.297], [0.825, 7.862, 9.419], [10.271, 1.018, 8.468], [8.496, 10.459, 0.892], [3.03, 8.858, 2.009], [2.661, 5.939, 2.59], [8.602, 7.878, 1.727], [5.786, 3.631, 7.567], [8.59, 3.693, 8.182], [2.686, 10.596, 4.679], [4.437, 5.026, 4.802], [4.531, 3.172, 10.238], [3.773, 2.488, 6.033], [2.89, 6.384, 10.541], [0.822, 9.884, 10.759], [5.442, 9.598, 5.934], [9.601, 5.82, 4.931], [7.244, 1.265, 9.373], [7.763, 6.673, 7.01], [7.563, 2.029, 1.995], [5.813, 5.689, 9.956], [10.688, 5.63, 7.553], [1.936, 7.541, 6.858], [5.209, 3.702, 2.582], [2.798, 3.723, 1.289], [6.345, 8.195, 0.205], [2.191, 10.268, 7.543], [5.47, 6.222, 1.972], [2.258, 1.39, 10.353], [5.571, 1.332, 3.981], [0.575, 4.502, 10.013], [2.35, 1.322, 2.192], [4.623, 7.167, 7.256], [3.367, 7.777, 4.629], [1.564, 3.029, 4.481], [6.343, 7.108, 4.418], [4.78, 1.222, 1.346]], "Sn": [[8.982, 0.608, 9.988], [6.216, 5.182, 3.628], [0.151, 6.951, 5.998], [3.303, 6.217, 5.986], [2.196, 8.362, 0.172], [9.046, 0.709, 2.502], [6.273, 7.793, 6.329]]}}, "structure_relaxed_by_dft": {"cubic_cell_side_angstrom": 10.809, "positions_angstrom": {"Al": [[5.858, 2.062, 2.396], [3.374, 2.124, 0.679]], "In": [[9.023, 3.558, 1.577], [2.234, 1.108, 6.222], [4.388, 4.994, 0.576], [5.811, 2.526, 5.75], [6.271, 0.056, 7.83], [4.704, 7.805, 3.001], [5.175, 7.667, 9.376], [10.256, 9.797, 4.758], [1.326, 5.289, 1.046], [3.86, 3.023, 8.142], [7.356, 6.345, 0.508], [3.826, 10.799, 2.912], [6.767, 3.464, 9.327], [3.059, 4.033, 3.483], [8.402, 4.735, 6.41], [9.956, 8.373, 0.185], [1.057, 3.921, 6.538], [9.514, 6.643, 3.035], [0.349, 9.692, 8.281], [1.614, 6.083, 8.775]], "Mg": [[3.143, 0.02, 9.182], [1.856, 7.62, 3.163], [0.965, 0.63, 1.01], [6.531, 10.569, 4.609], [9.536, 5.003, 9.316], [7.066, 9.25, 1.547], [0.692, 2.401, 9.532], [3.228, 9.174, 6.054], [0.979, 1.323, 3.687], [8.507, 7.953, 8.321], [9.362, 1.678, 6.722], [10.549, 3.949, 4.118]], "O": [[3.648, 9.053, 9.81], [6.679, 8.805, 8.144], [1.489, 5.534, 5.167], [10.16, 1.804, 0.322], [10.549, 4.895, 2.338], [0.025, 10.641, 2.735], [0.709, 7.397, 1.347], [0.111, 0.732, 5.593], [7.903, 5.248, 2.476], [8.353, 10.277, 3.946], [8.133, 4.318, 10.724], [4.485, 0.926, 8.194], [7.116, 3.959, 4.929], [0.175, 7.941, 4.156], [9.967, 3.337, 5.892], [8.947, 6.812, 9.894], [1.729, 2.477, 7.844], [5.685, 9.634, 2.923], [9.255, 9.52, 9.292], [10.014, 8.642, 6.7], [2.842, 4.921, 7.543], [9.986, 2.36, 3.08], [7.354, 1.011, 6.286], [0.827, 7.856, 9.409], [10.254, 1.022, 8.449], [8.497, 10.438, 0.888], [3.033, 8.846, 2.009], [2.688, 5.926, 2.584], [8.571, 7.873, 1.735], [5.775, 3.631, 7.546], [8.572, 3.697, 8.184], [2.666, 10.566, 4.665], [4.444, 5.013, 4.786], [4.506, 3.162, 10.224], [3.75, 2.511, 5.994], [2.903, 6.386, 10.524], [0.808, 9.873, 10.755], [5.423, 9.58, 5.918], [9.584, 5.808, 4.925], [7.212, 1.272, 9.372], [7.763, 6.668, 6.997], [7.552, 2.017, 1.987], [5.803, 5.66, 9.935], [10.674, 5.619, 7.548], [1.934, 7.53, 6.848], [5.206, 3.696, 2.554], [2.78, 3.713, 1.293], [6.331, 8.184, 0.174], [2.186, 10.25, 7.527], [5.484, 6.218, 1.962], [2.247, 1.382, 10.339], [5.552, 1.328, 3.967], [0.581, 4.497, 9.998], [2.346, 1.328, 2.198], [4.632, 7.138, 7.243], [3.37, 7.759, 4.623], [1.544, 3.019, 4.484], [6.345, 7.085, 4.414], [4.769, 1.205, 1.332]], "Sn": [[8.96, 0.618, 9.965], [6.218, 5.166, 3.619], [0.147, 6.935, 5.991], [3.306, 6.195, 5.974], [2.193, 8.358, 0.177], [9.024, 0.699, 2.51], [6.273, 7.788, 6.314]]}}, "run_times": ["melt and quench on the learned potential PET-MAD-S 1.6 (with VASP's single points, to correct its pressure), 6 runs (98 to 105 atoms): 3,525 to 5,143 s each on 16 vCPUs (AMD EPYC, Intel Xeon).", "r²SCAN+rVV10 relaxation in VASP, 6 runs (98 to 105 atoms): 498 to 1,169 s each on 16 vCPUs (AMD EPYC, Intel Xeon).", "r²SCAN response to a field in VASP, 4 runs (98 to 100 atoms): 2,292 to 3,267 s each on 16 vCPUs (AMD EPYC).", "r²SCAN+rVV10 force constants in VASP, 4 runs (98 to 100 atoms): 729 to 1,234 s each on 16 vCPUs (AMD EPYC, Intel Xeon).", "r²SCAN+rVV10 elastic constants in VASP, 6 runs (98 to 105 atoms): 1,393 to 2,005 s each on 16 vCPUs (AMD EPYC, Intel Xeon).", "HSE06 levels in VASP, 4 runs (98 to 100 atoms): 250 to 376 s each on 16 vCPUs (AMD EPYC, Intel Xeon).", "r²SCAN optical spectrum in VASP, 4 runs (98 to 100 atoms): 1,402 to 2,390 s each on 16 vCPUs (AMD EPYC, Intel Xeon)."]}